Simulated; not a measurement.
{"formula": "CaCuAgSn2", "space_group": "I-4m2", "property": "relaxed structure and formation energy", "method": {"name": "r²SCAN", "program": "dft", "known_error": "On alloys and other crystals with few anions or none in our tests, it missed measured formation enthalpies by 0.05 eV per atom and volumes by 1.5% on average. Its competing phases and elements may have used any of our builds. Put on one zero, their energies agreed within 0.13 meV per atom in nine of ten, but about one magnetic run in fifty ended in another state."}, "notes": ["A learned potential took the relaxation's first steps, and DFT finished it. No distortion of lower symmetry was looked for, except any that an order of spins or orbitals brings, so the crystal may be unstable against one.", "The values with spin–orbit coupling rest on a further run, with no atom moved. All the others leave it out.", "The hull is built from a list of measured and predicted phases of these elements, in the same method. Most of those were relaxed by a learned potential and then loosely by DFT, which in a few left the potential's cell as it was.", "In our tests the cohesive energies of 22 transition metals missed by 0.4 eV per atom on average, and a compound carries its elements' errors in proportion.", "The states at the Fermi level are averaged over about 0.1 eV.", "The formation energy is relative to fcc Ca, fcc Cu, fcc Ag and grey Sn.", "Our list of phases has no other structure of this formula, so none was compared.", "r²SCAN puts grey tin, the reference for Sn, about 0.1 eV per atom too far below white tin, the metal (against the real difference in Mehl et al., arXiv:2010.07168). So a metal's formation energy can be about 0.1 eV too high for each Sn atom, as our fit to measured intermetallics also finds, with a wide scatter. That changes its energy above the hull only where elemental Sn is a competing phase."], "values": {"formation_energy_eV_per_atom": -0.268, "energy_above_hull_meV_per_atom": 71, "cohesive_energy_eV_per_atom": 3.34, "band_gap_eV": 0.0, "states_at_fermi_level_per_eV_per_atom": 0.34, "unenhanced_sommerfeld_coefficient_mJ_per_K2_per_mol_of_atoms": 0.79, "density_g_per_cm3": 6.47, "volume_Å3_per_atom": 23.03, "magnetic_order": "none", "formation_energy_with_spin_orbit_eV_per_atom": -0.269, "band_gap_with_spin_orbit_eV": 0.0, "states_at_fermi_level_with_spin_orbit_per_eV_per_atom": 0.34, "dimensions_of_bonding": 3, "is_polar": false, "nearest_neighbours_Å": {"Ag–Sn": 2.68, "Cu–Sn": 2.68, "Ca–Sn": 3.46}, "neighbours": {"Ca": "8 Sn at 3.46 Å, 4 Cu at 3.64 Å and 4 Ag at 3.64 Å", "Cu": "4 Sn at 2.68 Å, 4 Ag at 3.17 Å and 4 Ca at 3.64 Å", "Ag": "4 Sn at 2.68 Å, 4 Cu at 3.17 Å and 4 Ca at 3.64 Å", "Sn": "2 Cu at 2.68 Å, 2 Ag at 2.68 Å, 1 Sn at 2.79 Å and 4 Ca at 3.46 Å"}, "lowest_mixture_of_other_formulas": [{"formula": "CaAgSn", "space_group": "Imm2", "share_of_atoms": 0.6, "formation_energy_eV_per_atom": -0.566, "structure_is_by_analogy": true}, {"formula": "Cu", "share_of_atoms": 0.2}, {"formula": "Sn", "share_of_atoms": 0.2}], "energy_above_that_mixture_meV_per_atom": 71}, "structure": {"cell": {"a": 4.477, "c": 11.49}, "sites": [["Ca", "2a", 0, 0, 0], ["Cu", "2c", 0, 0.5, 0.25], ["Ag", "2d", 0, 0.5, 0.75], ["Sn", "4e", 0, 0, 0.3785]], "relaxed_in": "r²SCAN", "before_relaxation": {"source": "a calculated one from the Alexandria database", "space_group": "I-4m2", "cell": {"a": 4.508, "c": 11.673}, "sites": [["Ca", "2a", 0, 0, 0], ["Cu", "2c", 0, 0.5, 0.25], ["Ag", "2d", 0, 0.5, 0.75], ["Sn", "4e", 0, 0, 0.3795]]}}, "notes_on_the_results": {"notes": ["No lower state came from starting with parallel spins."]}, "run_times": {"relaxation_and_ground_state": ["The learned potential PET-MAD, first guess at the structure, which DFT may not use (5 atoms): 15 s on 4 vCPUs (AMD EPYC).", "r²SCAN single point, 5 runs (5 atoms): from 10 s (256 k-points, light settings) to 20 s (864 k-points) on 4 vCPUs (Intel Xeon), summing to 73 s.", "r²SCAN relaxation (5 atoms, 400 k-points, 5 steps): 29 s on 4 vCPUs (Intel Xeon).", "r²SCAN relaxation (5 atoms, 864 k-points, 5 steps): 18 s on 16 vCPUs (Intel Xeon).", "r²SCAN single point with band energies (5 atoms, 400 k-points, bands at 184 k-points): 44 s on 4 vCPUs (Intel Xeon).", "r²SCAN single point with density of states (5 atoms, 147 k-points, 1,176-point k-mesh for the density of states): 25 s on 4 vCPUs (Intel Xeon).", "r²SCAN+SOC single point with density of states (5 atoms, 147 k-points, 1,176-point k-mesh for the density of states): 16 s on 16 vCPUs (Intel Xeon).", "Together these used 21 vCPU-minutes."]}}